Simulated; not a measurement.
{"formula": "UPdSi", "space_group": "Pnma", "property": "magnetic ground state among collinear orders", "method": {"name": "r²SCAN", "program": "dft", "known_error": "On compounds of Ce, Yb and the actinides in our tests, it told rightly whether a magnet has a net moment or is an antiferromagnet in 29 of 41, and gave moments to 30 of 43 that have no magnetic order."}, "notes": ["The moments are spins alone, and a site's is that within a sphere whose radius is about 0.4 of its atom's shortest bond.", "The values with spin–orbit coupling rest on a further run, with no atom moved and the spins started along c. All the others leave it out.", "A partly filled 5f shell has several states in r²SCAN, and a calculation can end in one that is up to 0.1 eV per atom above the lowest, with another gap and another ranking of the magnetic orders. In our tests, r²SCAN's volumes for metals with moments on uranium ran from 4% too small to 7% too large.", "The moments on uranium are the spins alone, without the orbital moment, which opposes the spin and is usually as large or larger. The real moments on uranium, and their order, may be quite different, and in many such metals they vanish.", "The fillings of the 5f orbitals in these states weren't compared, so some of the difference between them may not be a coupling of the spins.", "DFT can miss strong correlation in the 5f bands of uranium, so the real states at the Fermi level may be quite different.", "r²SCAN can give a metal moments that are too large, or that the real one lacks, and can choose the wrong order."], "caution": "Some of these results are doubtful; see the notes after them.", "structure": {"cell": {"a": 7.18, "b": 4.335, "c": 7.399}, "sites": [["U", "4c", -0.0091, 0.25, 0.1966], ["Pd", "4c", 0.1799, 0.25, 0.579], ["Si", "4c", 0.2971, 0.25, 0.9023]], "relaxed_in": "r²SCAN", "starting_structure": "a calculated one from the Materials Project"}, "values": {"magnetic_order": "antiferromagnetic", "kind_of_order_is_decided_in_this_method": true, "net_moment_μB_per_formula_unit": 0.0, "site_moments_μB": {"U": [2.32, -2.32]}, "with_spin_orbit": {"sizes_of_spin_moments_μB": {"U": 2.13}}, "without_it_on_the_same_k_points": {"sizes_of_spin_moments_μB": {"U": 2.32}}, "list_of_orders": [{"order": "the ground state's order (spins opposed in half of the U–U pairs at 3.53 Å, none at 3.70 Å and all at 7.36 Å)", "energy_meV_per_magnetic_atom": -42}, {"order": "spins opposed in half of the U–U pairs at 3.53 Å, none at 3.70 Å and none at 7.36 Å", "energy_meV_per_magnetic_atom": -40}, {"order": "spins opposed in none of the U–U pairs at 3.53 Å, half at 3.70 Å and all at 7.36 Å", "energy_meV_per_magnetic_atom": -36}, {"order": "spins opposed in half of the U–U pairs at 3.53 Å, half at 3.70 Å and all at 7.36 Å", "energy_meV_per_magnetic_atom": -25}, {"order": "parallel spins", "energy_meV_per_magnetic_atom": 0}, {"order": "spins opposed in all of the U–U pairs at 3.53 Å, none at 3.70 Å and none at 7.36 Å", "energy_meV_per_magnetic_atom": 14.2}]}, "ground_state": {"method": "r²SCAN", "program": "dft", "energy_above_hull_meV_per_atom": 0}, "notes_on_the_results": {"notes": ["By their coarse meshes of k-points, the list's energies can be several meV off.", "Spins are opposed in half of the U–U pairs at 3.63 Å and in none at 3.68 Å. The spins form alternating (011) layers, 3.7 Å apart.", "This is the lowest state found from 14 collinear starts. The list's distances and energies, per U, are from rougher runs with fewer k-points, on the structure relaxed from parallel spins. With the two compared states relaxed and with the full k-points, this state lies 48 meV per U below parallel spins. The list leaves out further states, from −23 up.", "In its magnetic order, a distortion shifts atoms by up to 0.02 Å, which is averaged out in the structure that is given."]}}